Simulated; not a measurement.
{"formula": "Sn5(BF4)F9", "space_group": "P2_1/c", "property": "electric field gradients and quadrupole couplings", "method": {"name": "r²SCAN+rVV10", "program": "dft", "known_error": "In our tests on 74 crystals, 83 quadrupole couplings of various elements lay typically 10% from the measured ones, and within 25% four times in five, though small ones can be far off."}, "notes": ["The gradients are for atoms at rest. Vzz is the tensor's principal value of largest size. A coupling is the size of eQVzz/h, for the isotope's tabulated quadrupole moment Q (Stone, IAEA, INDC(NDS)-0833, 2021). A site's number counts its element's sites in the structure's order.", "Spin–orbit coupling is left out, which can move the gradients at and beside Sn. In our tests it moved some heavy elements' by next to nothing, and Bi's in Bi₂Se₃ by over half.", "The remaining notes are on the crystal's structure and ground state.", "The gap of a halide in r²SCAN+rVV10 is typically 25 to 35% too narrow, by our tests."], "caution": "Some of these results are doubtful; see the notes after them.", "structure": {"cell": {"a": 13.453, "b": 7.546, "c": 13.801, "beta": 119.36}, "sites": [["Sn", "4e", 0.0517, 0.109, 0.3423], ["Sn", "4e", 0.1251, 0.5961, 0.5054], ["Sn", "4e", 0.2348, 0.084, 0.6811], ["Sn", "4e", 0.2982, 0.6096, 0.8183], ["Sn", "4e", 0.3791, 0.16, 0.9984], ["B", "4e", 0.4237, 0.6989, 0.1328], ["F", "4e", 0.0132, 0.1396, 0.9541], ["F", "4e", 0.078, 0.0908, 0.6834], ["F", "4e", 0.1179, 0.0162, 0.5026], ["F", "4e", 0.1452, 0.6229, 0.8242], ["F", "4e", 0.1934, 0.0307, 0.1639], ["F", "4e", 0.2017, 0.6952, 0.176], ["F", "4e", 0.2266, 0.1545, 0.0014], ["F", "4e", 0.2713, 0.1677, 0.3666], ["F", "4e", 0.3038, 0.5249, 0.3711], ["F", "4e", 0.3645, 0.6373, 0.6088], ["F", "4e", 0.3555, 0.5749, 0.0509], ["F", "4e", 0.445, 0.6388, 0.2362], ["F", "4e", 0.4741, 0.2244, 0.3688]], "relaxed_in": "r²SCAN+rVV10", "starting_structure": "a calculated one from the Materials Project"}, "values": {"sites": {"Sn1": {"Vzz_1e21_V_per_m2": -21.4, "asymmetry": 0.11}, "Sn2": {"Vzz_1e21_V_per_m2": -19.1, "asymmetry": 0.18}, "Sn3": {"Vzz_1e21_V_per_m2": -19.9, "asymmetry": 0.04}, "Sn4": {"Vzz_1e21_V_per_m2": -21.3, "asymmetry": 0.17}, "Sn5": {"Vzz_1e21_V_per_m2": -26.8, "asymmetry": 0.24}, "B": {"Vzz_1e21_V_per_m2": -0.21, "asymmetry": 0.95, "Vzz_axis": "towards a neighbouring F", "isotope": "11B", "quadrupole_coupling_size_MHz": 0.204, "highest_NQR_line_MHz": 0.117}, "F1": {"Vzz_1e21_V_per_m2": -6.06, "asymmetry": 0.55}, "F2": {"Vzz_1e21_V_per_m2": 9.57, "asymmetry": 0.32}, "F3": {"Vzz_1e21_V_per_m2": 10.3, "asymmetry": 0.17}, "F4": {"Vzz_1e21_V_per_m2": 9.24, "asymmetry": 0.36}, "F5": {"Vzz_1e21_V_per_m2": 8.25, "asymmetry": 0.68}, "F6": {"Vzz_1e21_V_per_m2": 6.03, "asymmetry": 0.74}, "F7": {"Vzz_1e21_V_per_m2": 7.24, "asymmetry": 0.52}, "F8": {"Vzz_1e21_V_per_m2": 7.02, "asymmetry": 0.37}, "F9": {"Vzz_1e21_V_per_m2": 7.1, "asymmetry": 0.61}, "F10": {"Vzz_1e21_V_per_m2": 14.0, "asymmetry": 0.13}, "F11": {"Vzz_1e21_V_per_m2": 13.9, "asymmetry": 0.08}, "F12": {"Vzz_1e21_V_per_m2": 14.2, "asymmetry": 0.06}, "F13": {"Vzz_1e21_V_per_m2": 14.4, "asymmetry": 0.06}}}, "ground_state": {"method": "r²SCAN+rVV10", "program": "dft", "energy_above_hull_meV_per_atom": 0, "magnetic_order": "none"}, "notes_on_the_results": {"notes": ["By Löwdin's projections, B's p orbital along the axis of Vzz holds 0.52 electrons, and the two across it 0.52 each on average. These counts move charge from anions to cations, so they compare only between sites with like neighbours, and to about 0.03 electron. In our tests an imbalance of under 0.2 electron followed the gradient poorly.", "Where the asymmetry is near 1, Vzz's sign and axis say little.", "The remaining notes are on the crystal's structure and ground state.", "The crystal's relaxation moved far from the starting structure."]}, "run_times": {"this_property": ["r²SCAN+rVV10 single point with electric field gradients (76 atoms, 45 k-points): 54 s on 16 vCPUs (AMD EPYC).", "r²SCAN+rVV10 single point (76 atoms, 45 k-points): 2.0 min on 16 vCPUs (AMD EPYC).", "Together these used 46 vCPU-minutes."]}}